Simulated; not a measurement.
{"formula": "Ba3Tl4Sb4", "space_group": "Immm", "property": "plasma frequency and Fermi velocity", "method": {"name": "r²SCAN+rVV10", "program": "The DFT code and BoltzTraP2 26.3.1", "known_error": "In our tests on 28 metals, its plasma frequencies missed the measured ones by 13% in the median and were mostly too high, most of all in the magnets Fe and FeSn, at 1.7 and 2.6 times the measured."}, "notes": ["BoltzTraP2 interpolated the bands from 250 irreducible k-points. The sums over the Fermi surface are at 300 K, without spin–orbit coupling. The plasma frequency is Drude's, unscreened. All electrons are taken to have one mean free path λ, which isn't calculated. Correlations that make electrons heavier are left out."], "structure": {"cell": {"a": 4.752, "b": 9.664, "c": 16.611}, "sites": [["Ba", "2a", 0, 0, 0], ["Ba", "4j", 0.5, 0, 0.3861], ["Tl", "8l", 0, 0.3025, 0.3246], ["Sb", "4h", 0, 0.2195, 0.5], ["Sb", "4i", 0, 0, 0.2205]], "relaxed_in": "r²SCAN+rVV10", "starting_structure": "a calculated one from the Alexandria database"}, "values": {"plasma_frequency_eV": 2.39, "rms_fermi_velocity_1e5_m_per_s": 6.38, "resistivity_times_mean_free_path_1e-16_ohm_m2": 59.1, "lowest_plasma_frequency_eV": 1.93, "highest_plasma_frequency_eV": 2.83, "resistivity_times_mean_free_path_along_best_axis_1e-16_ohm_m2": 45.9, "resistivity_times_mean_free_path_along_worst_axis_1e-16_ohm_m2": 74.8}, "ground_state": {"method": "r²SCAN+rVV10", "program": "dft", "energy_above_hull_meV_per_atom": 5, "magnetic_order": "none"}, "notes_on_the_results": {"notes": ["The plasma frequency is 2.83 eV along a, 2.34 along b and 1.93 along c, with a root mean square of 2.39. On their own k-mesh, these sums have 0.19 states per eV and atom at the Fermi level.", "The resistivity times λ is 45.9 × 10⁻¹⁶ Ω m² along a, 64.1 along b and 74.8 along c, with a harmonic mean of 59.1."]}, "run_times": {"this_property": ["r²SCAN+rVV10 single point with band energies, 5 runs (11 atoms, 135 k-points): from 10 s (bands at 250 k-points) to 40 s (bands at 320 k-points) on 16 vCPUs, summing to 2.0 min.", "BoltzTraP2, band interpolation and Boltzmann transport, 3 runs (11 atoms, 3 bands): from 2 s (98 irreducible k-points) to 3 s (48 irreducible k-points) on 4 vCPUs (AMD EPYC), summing to 7 s.", "Together these used 32 vCPU-minutes."]}}